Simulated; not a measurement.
{"formula": "LiPbTiF6", "space_group": "Cc", "property": "effective masses", "method": {"name": "r²SCAN+U without spin–orbit coupling or phonons, as the bare bands' conductivity masses, averaged over each edge's carriers at 300 K", "program": "The DFT code and BoltzTraP2 26.3.1"}, "notes": ["A carrier's mass is the harmonic mean over directions.", "The distance to the next band is the least at one k-point, among the states within 0.1 eV of the edge.", "A density-of-states mass is that of one band with both spins which would hold as many carriers.", "Spin–orbit coupling on its heavy atoms can change the masses markedly.", "The moments are held in their order, which a real crystal may have lost at 300 K. Another order, even of nearly the same energy, can halve or double a heavy mass.", "Values are capped at 50 mₑ. A heavier mass is only rough, and the interpolation's noise can make it far too light.", "These masses can depend strongly on the U, and with the same U two codes differed by a quarter in one of our tests. Real carriers in such a crystal may hop as small polarons, which are left out.", "Coordinates of k are in the reciprocal axes of the conventional cell.", "The remaining notes are on the crystal's structure and ground state.", "In our tests on five chlorides and bromides, the gap in r²SCAN with a U was up to 1.5 eV too narrow. We have tested no fluoride, whose gap may be several eV too narrow.", "With spin–orbit coupling a gap in r²SCAN+U is usually too narrow, so it needn't be nearer the real one than the gap without.", "r²SCAN+U can choose the wrong magnetic order, or give one to a crystal that really has none.", "A U can give moments to a compound with one d electron that really has none, as it does the metal SrVO₃, and VO₂, whose ions really pair.", "With a U, an order of the d orbitals can distort a crystal far more than it really does."], "caution": "Some of these results are doubtful; see the notes after them.", "values": {"electron_mass_mₑ": 16, "electron_masses_by_direction_mₑ": {"at 9° from [101]": 8.6, "along b": 25, "at 28° from [10−1]": 38}, "electron_density_of_states_mass_mₑ": 9.1, "effective_density_of_conduction_states_at_300_K_per_cm3": 6.9e+20, "conduction_bottom_at": "zone-boundary point k = (0, 1, 0)", "distance_to_the_next_conduction_band_of_its_spin_eV": 0.0, "distance_to_the_conduction_bottom_of_the_other_spin_eV": 0.56, "hole_mass_mₑ": "over 50", "hole_masses_by_direction_mₑ": {"at 16° from c": "over 50", "along b": "over 50", "at 16° from the normal to the bc plane": "over 50"}, "hole_density_of_states_mass_mₑ": 27, "effective_density_of_valence_states_at_300_K_per_cm3": 3.6e+21, "valence_top_at": "near k = (0.46, 0, 0.08)", "distance_to_the_next_valence_band_of_its_spin_eV": 0.0, "distance_to_the_valence_top_of_the_other_spin_eV": "over 3"}, "structure": {"cell": {"a": 5.301, "b": 9.093, "c": 10.542, "beta": 90.27}, "sites": [["Li", "4a", 0, 0.1708, 0], ["Pb", "4a", 0.0121, 0.4985, 0.7498], ["Ti", "4a", 0.006, 0.1657, 0.4998], ["F", "4a", 0.1339, 0.0044, 0.6003], ["F", "4a", 0.1863, 0.314, 0.6074], ["F", "4a", 0.1907, 0.319, 0.1044], ["F", "4a", 0.3177, 0.1813, 0.3952], ["F", "4a", 0.3301, 0.19, 0.8984], ["F", "4a", 0.3702, 0.499, 0.393]], "relaxed_in": "r²SCAN+U (U = 1.4 eV on Ti)", "starting_structure": "a calculated one from the Alexandria database"}, "ground_state": {"method": "r²SCAN+U", "program": "dft", "energy_above_hull_meV_per_atom": 9, "magnetic_order": "ferromagnetic", "kind_of_order_is_decided_in_this_method": false}, "notes_on_the_results": {"notes": ["Holes, whose edge lies at a point near k = (0.46, 0, 0.08): 100 mₑ at 16° from c, 210 along b and 220 at 16° from the normal to the bc plane, with a harmonic mean of 160. Their density-of-states mass, that of one band with both spins which would hold as many carriers as all their valleys do, is 27.4 mₑ. At the edge's own wavevector, the next band of its spin lies 0.05 eV lower. Among the states within 0.1 eV of the edge, that vertical distance falls to zero. The other spin's edge lies about 3.03 eV lower.", "HSE06 puts the conduction bottom at zone-boundary point k = (0.5, 0.5, 0), so the electrons' masses may differ from these.", "The remaining notes are on the crystal's structure and ground state.", "The crystal's relaxation began in space group P-31c with 18 atoms in the primitive cell, and didn't keep that symmetry.", "The magnetic order is undecided, since the lowest states are too close to rank with confidence."], "on_the_method": {"known_error": "We have no test on magnets or on bands as narrow as its electrons' and holes', whose masses depend strongly on the functional and the U, and whose real carriers often hop as small polarons."}}, "run_times": {"this_property": ["r²SCAN+U single point with band energies, 6 runs (18 atoms, 144 k-points, spin-polarised): from 32 s (bands at 1 k-point) to 1.9 min (bands at 320 k-points) on 16 vCPUs (Intel Xeon), summing to 7.0 min.", "BoltzTraP2, band interpolation and Boltzmann transport (18 atoms, 6 bands, 261 irreducible k-points): 4 s on 4 vCPUs (AMD EPYC).", "Together these used 1.9 vCPU-hours."]}}